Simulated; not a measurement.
{"formula": "C12H8FeN10", "space_group": "C2/m", "property": "electric field gradients and quadrupole couplings", "method": {"name": "r²SCAN+rVV10", "program": "dft", "known_error": "In our tests on 74 crystals, 83 quadrupole couplings of various elements lay typically 10% from the measured ones, and within 25% four times in five, though small ones can be far off."}, "notes": ["The gradients are for atoms at rest. Vzz is the tensor's principal value of largest size. A coupling is the size of eQVzz/h, for the isotope's tabulated quadrupole moment Q (Stone, IAEA, INDC(NDS)-0833, 2021). A site's number counts its element's sites in the structure's order.", "Our tests had no ²H, and no ¹⁴N in a molecule. Where water or a CH₃, NH₃ or NH₄ group turns, a measured coupling is an average, and can be far smaller.", "The remaining notes are on the crystal's structure and ground state.", "The gap in r²SCAN+rVV10 is typically 20 to 30% too narrow, by our tests."], "caution": "Some of these results are doubtful; see the notes after them.", "structure": {"cell": {"a": 16.373, "b": 7.068, "c": 6.186, "beta": 106.56}, "sites": [["Fe", "2a", 0, 0, 0], ["C", "4i", 0.1249, 0, 0.7529], ["C", "4i", 0.2048, 0, 0.7173], ["C", "4i", 0.2586, 0, 0.1149], ["C", "4i", 0.2746, 0, 0.9059], ["C", "8j", 0.0541, 0.3427, 0.3058], ["N", "4i", 0.114, 0, 0.9596], ["N", "4i", 0.1809, 0, 0.1418], ["N", "4i", 0.4187, 0, 0.5894], ["N", "8j", 0.0336, 0.1967, 0.2207], ["H", "4i", 0.0673, 0, 0.6141], ["H", "4i", 0.2092, 0, 0.5454], ["H", "4i", 0.3101, 0, 0.2708], ["H", "4i", 0.3393, 0, 0.895]], "relaxed_in": "r²SCAN+rVV10", "starting_structure": "a measured one from the Crystallography Open Database"}, "values": {"sites": {"Fe": {"Vzz_1e21_V_per_m2": -2.03, "asymmetry": 0.56}, "C1": {"Vzz_1e21_V_per_m2": 3.09, "asymmetry": 0.9}, "C2": {"Vzz_1e21_V_per_m2": 3.94, "asymmetry": 0.11}, "C3": {"Vzz_1e21_V_per_m2": 3.34, "asymmetry": 0.65}, "C4": {"Vzz_1e21_V_per_m2": 3.61, "asymmetry": 0.1}, "C5": {"Vzz_1e21_V_per_m2": -2.28, "asymmetry": 0.18}, "N1": {"Vzz_1e21_V_per_m2": -7.15, "asymmetry": 0.21, "Vzz_axis": "at 72° to its shortest bond (to N)", "isotope": "14N", "quadrupole_coupling_size_MHz": 3.53, "highest_NQR_line_MHz": 2.84}, "N2": {"Vzz_1e21_V_per_m2": -11.3, "asymmetry": 0.06, "Vzz_axis": "at 47° to its shortest bond (to C)", "isotope": "14N", "quadrupole_coupling_size_MHz": 5.57, "highest_NQR_line_MHz": 4.26}, "N3": {"Vzz_1e21_V_per_m2": 8.18, "asymmetry": 0.45, "Vzz_axis": "along b", "isotope": "14N", "quadrupole_coupling_size_MHz": 4.04, "highest_NQR_line_MHz": 3.49}, "N4": {"Vzz_1e21_V_per_m2": 2.29, "asymmetry": 0.7, "Vzz_axis": "at 89° to its shortest bond (to C)", "isotope": "14N", "quadrupole_coupling_size_MHz": 1.13, "highest_NQR_line_MHz": 1.05}, "H1": {"Vzz_1e21_V_per_m2": 2.86, "asymmetry": 0.07, "isotope": "2H", "quadrupole_coupling_size_MHz": 0.198, "highest_NQR_line_MHz": 0.152}, "H2": {"Vzz_1e21_V_per_m2": 2.69, "asymmetry": 0.03, "isotope": "2H", "quadrupole_coupling_size_MHz": 0.186, "highest_NQR_line_MHz": 0.141}, "H3": {"Vzz_1e21_V_per_m2": 2.64, "asymmetry": 0.07, "isotope": "2H", "quadrupole_coupling_size_MHz": 0.183, "highest_NQR_line_MHz": 0.14}, "H4": {"Vzz_1e21_V_per_m2": 2.91, "asymmetry": 0.04, "isotope": "2H", "quadrupole_coupling_size_MHz": 0.201, "highest_NQR_line_MHz": 0.153}}}, "ground_state": {"method": "r²SCAN+rVV10", "program": "dft", "energy_above_hull_meV_per_atom": 322, "magnetic_order": "none"}, "notes_on_the_results": {"notes": ["By Löwdin's projections, N1's p orbital along the axis of Vzz holds 1.46 electrons, and the two across it 1.14 each on average; N2's p orbital along the axis of Vzz holds 1.58 electrons, and the two across it 1.07 each on average; N3's p orbital along the axis of Vzz holds 1.11 electrons, and the two across it 1.49 each on average. These counts move charge from anions to cations, so they compare only between sites with like neighbours, and to about 0.03 electron. In our tests such counts followed large changes of a gradient, but not always those of about 10%.", "Where the asymmetry is near 1, Vzz's sign and axis say little.", "The remaining notes are on the crystal's structure and ground state.", "Its volume ends 12% smaller than in the measured structure from which it began. The calculation leaves out thermal and zero-point expansion.", "An atom of Fe has a shortest bond of 1.92 Å, against 2.15 in the starting structure. So it may have ended in a lower spin state than the real crystal's, and then the structure, moments and gap aren't the real one's."]}, "run_times": {"this_property": ["r²SCAN+rVV10 single point with electric field gradients (31 atoms, 120 k-points): 13 s on 16 vCPUs (AMD EPYC).", "r²SCAN+rVV10 single point (31 atoms, 120 k-points): 18 s on 16 vCPUs (AMD EPYC).", "Together these used 8.3 vCPU-minutes."]}}